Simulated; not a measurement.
{"formula": "CaAg2SnBr6", "space_group": "R-3", "property": "band gap", "method": {"name": "HSE06, without phonons or spin–orbit coupling, but for the values that name the coupling", "program": "dft", "known_error": "In our tests on 80 compounds of Cu or Ag, HSE06 missed the measured gap by 0.35 eV on average, and was usually too narrow."}, "notes": ["HSE06's band edges were sought on its k-mesh, at points where the ground state's bands lie at or near their edges, and where its own levels pointed to a narrower gap. So a place that symmetry doesn't fix is usually taken from those bands, and is only rough.", "The change that spin–orbit coupling makes to the gap is from HSE06 made self-consistent with it.", "Coordinates of k are in the reciprocal axes of the conventional cell."], "caution": "The crystal's structure or ground state is in some doubt; see the notes after the results.", "values": {"band_gap_eV": 3.7, "gap_type": "indirect", "valence_top_at": "near k = (0.3, 0.19, 0.78)", "conduction_bottom_at": "near k = (0, 0, 1)", "least_direct_gap_eV": 3.83, "least_direct_gap_at": "near k = (0.53, −0.1, 0.13)", "band_gap_with_spin_orbit_eV": 3.64, "least_direct_gap_with_spin_orbit_eV": 3.72}, "structure": {"cell": {"a": 7.092, "c": 20.544}, "sites": [["Ag", "6c", 0, 0, 0.3305], ["Ca", "3a", 0, 0, 0], ["Sn", "3b", 0, 0, 0.5], ["Br", "18f", 0.001, 0.331, 0.7471]], "relaxed_in": "r²SCAN+rVV10", "starting_structure": "a calculated one from the Alexandria database"}, "ground_state": {"method": "r²SCAN+rVV10", "program": "dft", "energy_above_hull_meV_per_atom": 36, "band_gap_eV": 3.07, "band_gap_with_spin_orbit_eV": 3.02, "magnetic_order": "none"}, "notes_on_the_results": {"notes": ["The remaining notes are on the crystal's structure and ground state.", "The crystal's relaxation moved far from the starting structure.", "The crystal's relaxation began in space group R3 with 10 atoms in the primitive cell, and ended within 0.03 Å of the higher symmetry of space group R-3."]}, "run_times": {"this_property": ["HSE06 single point with band energies, 2 runs (10 atoms): 25 s (16 k-points, bands at 3 k-points) and 36 s (25 k-points, bands at 6 k-points) on 16 vCPUs (Intel Xeon).", "HSE06+SOC single point with band energies (10 atoms, 16 k-points, bands at 3 k-points): 96 s on 16 vCPUs (AMD EPYC).", "Together these used 42 vCPU-minutes."]}}